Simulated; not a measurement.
{"property": "capture of carriers at a defect's level", "host": "α-quartz SiO₂", "formula": "SiO2", "space_group": "P3_221", "defect": "C on a site of Si next to S on a site of O", "symbol": "C_Si–S_O", "level": "(0/-1)", "series": ["Capture at the levels of C_Si–S_O in α-quartz SiO₂", "Capture at the (0/-1) level of C_Si in α-quartz SiO₂, alone and with a neighbouring defect", "Capture at the (0/-1) level of S_O in α-quartz SiO₂, alone and with a neighbouring defect"], "method": "Every value is calculated by DFT, and not measured, in our plane-wave PAW DFT code. Each is under its method's name: the screened hybrid HSE06; DD-r²SCAN, which is r²SCAN with a share of 1/ε∞ = 0.417 of unscreened exact exchange; the middle-range hybrid HISS; or plain r²SCAN, whose gap is too narrow. The cell has 144 sites, on r²SCAN's lattice, with one mean-value k-point and smooth cutoffs centred on 510 eV (HSE06 and HISS) and 540 eV (DD-r²SCAN and r²SCAN). Each charge's start came from a search of many sites, shapes and spins in r²SCAN and HSE06, on an earlier build. HSE06 relaxed those starts. To find two states that a downhill path joins, one charge's structure is then given the other charge and relaxed. Each method relaxed both states at those spins, and followed each along the line through the minima, with closed shells kept unpolarised. Lower electronic states were searched for at both minima's structures, and not at the other points. The points take a looser SCF tolerance than the default, which moved a test's energy by under 0.2 meV. Where the carrier leaves its orbital on the defect, the difference of the two curves is extended as a straight line. Levels have Kumagai and Oba's correction (Phys. Rev. B 89, 195205), and count from that method's own band edges. The ions beyond the cell are added, as a second vibration that a point charge displaces, to the relaxation energies, Huang–Rhys factors, light, barriers and cross-sections. Cross-sections follow Alkauskas, Yan and Van de Walle (Phys. Rev. B 90, 075202), on each method's anharmonic curves. All take HSE06's electron–phonon coupling with the bands within 26 meV of the edge, uncorrected for the cell's charge, and a point charge's Sommerfeld factor at HSE06's harmonic mean mass. That analysis is by our own code. There is no spin–orbit coupling, dispersion term, vibrational entropy or narrowing of the gap by vibrations.", "lab_check": {"result": "This kind missed most of the marks that were set before it was compared with measurements. Only its levels passed. The figures are HSE06's, mostly for Si, Ge and GaN, and no gate oxide or silicon nitride was checked.", "levels": "Passed in HSE06 and DD-r²SCAN, and missed in the other two. 55 of 57 were found, and missed by 0.13 eV on average (10% of the gap), and by up to 0.67. DD-r²SCAN's missed by 0.13, HISS's by 0.18 and r²SCAN's by 0.28. Differences within a host missed by 0.14 eV, which is 90% of their mean size, though those over 0.2 eV had the right sign in 93% of pairs. The only three in oxides (Ga₂O₃ and ZnO) were all about 0.4 eV too shallow (34 to 71% of their depth). HSE06's gaps of GaN and AlN are 8% too narrow, and the other hybrids' 5 to 16% too wide. Oxides' gaps may be further off.", "relaxation_energies": "Missed. 20 were too large by 0.17 eV on average (53% of the measured mean), as an offset and not a factor, and the other hybrids' were larger still. In GaN about 0.07 eV of that comes from how the measured ones are defined. Changes within a host were good to 28%, and those over 0.1 eV had the right sign in 96% of pairs. Ten phonon energies were 37% too low, largely as they leave out the ions beyond the cell.", "light": "Missed. All 16 energies were too low, by 0.45 eV on average (17%; DD-r²SCAN's missed by 12% and HISS's by 11%) and by up to 1.3 in ZnO, though changes over 0.2 eV within a host all had the right sign. Ten widths in GaN were within 11% on average, but their order was unreliable.", "cross_sections": "Missed badly. 30 of 44 got a value. The 16 that release under three times their relaxation energy were off by a median factor of 10, and by up to 10⁵. The other 14 were off by a median factor of about 6,000, and by up to 10¹⁰ or more, nearly all too low, as were all 7 at attractive centres.", "barriers": "Missed. The cross-sections' own had a value for only 11, which missed by 0.02 eV on average, or as much as their size. Of the 16 classical barriers on the curves, 8 were under 0.1 eV, and the rest were 0.12 to 2.3 eV. So a high barrier or a small cross-section here doesn't show that the real capture is slow."}, "known_error": "A random sample, of 69 levels of 25 defects, was repeated in HSE06 in a cell about twice as large, at one k-point. In gaps over 2 eV the levels moved by 0.3% of the gap on average, the relaxation energies by 1.5% of their mean and the barriers by 5% of theirs. In narrower gaps those were 1.3%, 7% and 27%, the last mostly in a few cases. Cross-sections typically moved under twofold, but at worst by over 10⁵ (in Ge). By the later, fuller set of those repeats, about one in nine distances between the minima, and one in seven Huang–Rhys factors, moved by 10% or more. Searching 26 crossings in all coordinates changed their barriers by about 20% of their mean, and lowered 5 by over 0.1 eV. In a small cell, VASP's HSE06 repeated 172 sums of the two relaxation energies to 0.3% of their mean in the wider gaps, and to 0.5% in the narrower. In one more it ended in another electronic state, and was 55% higher. A barrier that rests on an extended curve is rough. Searching 61 defects again, with three times the random moves, found a lower state at 7 of their 183 stable charges (4%).", "definitions": "Q is the mass-weighted distance along the straight line from the higher charge's minimum (x = 0) to the lower's (x = 1). A charge's relaxation energy is its energy at the other's structure above its own minimum. Its phonon energy is from the cell's curvature along Q about that minimum, and its Huang–Rhys factor counts the phonons in its relaxation. A barrier on the curves is the least classical energy at which the two states meet, with the carrier at its band's edge. Tunnelling or a crossing off the line can make a real activation energy far lower, and a repulsive centre's field adds to it. Marcus's is (released − λ)²/4λ, for the mean relaxation energy λ, where the two are within twofold. A capture is inverted if it releases more than the final charge's relaxation energy. Light's energies are vertical ones, between the level and that band's edge. They're given where they lie in the gap and both charges keep the carrier on the defect, and don't show that it glows. A width is at half height, for a Gaussian. It takes one vibration along the line for all those in the cell, and so is narrower than they would give wherever soft and stiff ones both take part. A cross-section is for direct capture by many phonons alone, into one final structure, and is the coefficient over √(3kT/m), with the density-of-states mass. It leaves out capture through excited or hydrogen-like states, other vibrations, Auger capture and light, so a real one can be far larger. The carrier is taken to be in its band, though many oxides trap holes by themselves. A host's atom between the sites, with an empty site beside it, has sometimes just swung aside by about 1 Å, with its bonds whole. A small v is a vacancy.", "notes_with_values_in_HSE06_unless_they_name_another_method": ["Some of these results are doubtful; see the notes after them."], "band_gap_eV": {"HSE06": 7.82, "DD-r²SCAN": 10.58, "HISS": 8.97, "r²SCAN": 6.61}, "level_above_valence_band_eV": {"HSE06": 7.22, "DD-r²SCAN": 8.72, "HISS": 7.91, "r²SCAN": 6.18}, "distance_between_the_minima_u½Å": {"HSE06": 5.28, "DD-r²SCAN": 5.43, "HISS": 5.38, "r²SCAN": 5.27}, "longest_move_of_an_atom_Å": {"HSE06": 0.92, "DD-r²SCAN": 0.93, "HISS": 0.93, "r²SCAN": 0.93}, "part_of_each_relaxation_energy_from_ions_beyond_the_cell_eV": 0.33, "states": [{"charge": 0, "net_spin_μB": 0, "structure_in_HSE06": "One C lies 0.32 Å from a 4-fold site of Si, with 3 O at 1.37 to 1.38 Å and 1 S at 1.86 Å. One S lies 0.50 Å from a 2-fold site of O, with 1 C at 1.86 Å, 1 Si at 2.11 Å and 3 O at 2.50 to 2.71 Å. Those two atoms are 1.86 Å apart.", "relaxation_energy_eV": {"HSE06": 3.51, "DD-r²SCAN": 3.73, "HISS": 3.75, "r²SCAN": 3.22}, "phonon_energy_meV": {"HSE06": 65, "DD-r²SCAN": 66, "HISS": 68, "r²SCAN": 60}, "Huang_Rhys_factor": {"HSE06": 52.0, "DD-r²SCAN": 54.0, "HISS": 53.0, "r²SCAN": 50.0}}, {"charge": -1, "net_spin_μB": 1, "structure_in_HSE06": "One C lies between the sites, with 3 O at 1.33 to 1.36 Å. One S lies 0.56 Å from a 2-fold site of O, with 1 Si at 1.98 Å. A 4-fold site of Si is empty, 1.24 Å from the C and 1.83 Å from the S. Those two atoms are 3.05 Å apart.", "relaxation_is_a_rough_one_from_an_extended_curve_in": "HSE06 and r²SCAN", "relaxation_energy_eV": {"HSE06": 1.61, "DD-r²SCAN": 1.97, "HISS": 1.85, "r²SCAN": 1.55}, "phonon_energy_meV": {"HSE06": 47, "DD-r²SCAN": 49, "HISS": 48, "r²SCAN": 47}, "Huang_Rhys_factor": {"HSE06": 30.0, "DD-r²SCAN": 36.0, "HISS": 35.0, "r²SCAN": 29.0}}], "electron_capture": {"reaction": "C_Si–S_O(0) + e⁻ → C_Si–S_O(-1)", "centre": "neutral", "energy_released_eV": {"HSE06": 0.61, "DD-r²SCAN": 1.86, "HISS": 1.07, "r²SCAN": 0.43}, "barrier_rests_on_an_extended_curve_in": "r²SCAN", "barrier_on_the_curves_eV": {"DD-r²SCAN": 0.0}, "Marcus's_barrier_eV": {"DD-r²SCAN": 0.09}, "absorbed_light_that_frees_the_carrier_eV": {"HSE06": 4.11, "DD-r²SCAN": 5.59, "HISS": 4.81, "r²SCAN": 3.65}, "direct_multiphonon_cross_section_at_300_K_cm²": {"HSE06": 5.4e-22, "DD-r²SCAN": 9.4e-16, "HISS": 7.5e-19, "r²SCAN": 3.1e-24}, "its_range_among_the_hybrids_in_decades": 6.2, "in_HSE06": {"coupling_eV_per_u½Å": 0.0045, "coupling_taken_at": "C_Si–S_O(-1)", "Sommerfeld_factor_at_300_K": 1.0, "coefficient_at_300_K_cm³_per_s": 9e-15, "cross_section_cm²": {"150 K": "under 1e-24", "450 K": 3.6e-20}, "its_activation_energy_near_300_K_eV": 0.32}}, "hole_capture": {"reaction": "C_Si–S_O(-1) + h⁺ → C_Si–S_O(0)", "centre": "attractive", "energy_released_eV": {"HSE06": 7.22, "DD-r²SCAN": 8.72, "HISS": 7.91, "r²SCAN": 6.18}, "barrier_on_the_curves_eV": {"HSE06": "over 2.5", "DD-r²SCAN": "over 2.5", "HISS": "over 2.5", "r²SCAN": "over 2.5"}, "Marcus's_barrier_eV": {"DD-r²SCAN": "over 2.5"}, "emitted_light_eV": {"HSE06": 3.71, "DD-r²SCAN": 4.99, "HISS": 4.16, "r²SCAN": 2.96}, "its_width_at_0_K_eV": {"HSE06": 0.67, "DD-r²SCAN": 0.74, "HISS": 0.72, "r²SCAN": 0.62}, "doubts_on_the_cross_section": "The coupling along the line is very weak, as it is where symmetry forbids it, so other vibrations, or a band just past the edge, may carry the capture. An attractive centre often captures much faster through its hydrogen-like states.", "direct_multiphonon_cross_section_at_300_K_cm²": {"HSE06": "under 1e-24", "DD-r²SCAN": "under 1e-24", "HISS": "under 1e-24", "r²SCAN": "under 1e-24"}, "in_HSE06": {"coupling_eV_per_u½Å": 0.0024, "coupling_taken_at": "C_Si–S_O(-1)", "Sommerfeld_factor_at_300_K": 63.0}}, "agreement_between_methods": {"the_level_lies": {"in the gap's upper half": "HSE06, DD-r²SCAN, HISS and r²SCAN"}, "the_lower_barrier_on_the_curves_is": {"the electron's": "HSE06, DD-r²SCAN, HISS and r²SCAN"}, "the_electron's_capture_is": {"not inverted": "HSE06, DD-r²SCAN, HISS and r²SCAN"}, "the_hole's_capture_is": {"inverted": "HSE06, DD-r²SCAN, HISS and r²SCAN"}, "range_of_λ_among_the_hybrids_as_percent_of_its_mean": 11}, "atoms_in_HSE06": {"orbital_that_takes_the_carrier": "By Löwdin's projections at x = 0.5 and one k-point, which can make like atoms differ, it has 53% on C1 (mostly p), 11% on S1 (mostly p), 7% on O1 (mostly p), 7% on O3 (mostly p) and 7% on O2 (mostly p), and 0% on the half of the atoms that is furthest from the defect.", "bonds_and_near_distances_that_change_most_Å_from_0_to_-1": ["C1–S1 1.860 → 3.054", "Si1–S1 2.108 → 1.976", "Si1–O5 1.601 → 1.651", "O3–C1 1.379 → 1.334", "Si1–O4 1.617 → 1.660", "Si2–O3 1.644 → 1.605"], "columns": "atom | place at x = 0, in Å from the defect's middle | move to x = 1, in Å | moments at x = 0 and 1, in μB | Bader charges likewise", "nearest_atoms": ["C1 | -0.83 0.36 0.20 | -0.79 0.26 0.40 | 0.00 0.54 | 1.79 1.81", "S1 | 0.83 -0.36 -0.20 | 0.27 -0.10 -0.07 | 0.00 0.01 | -0.74 -1.41", "O1 | -1.49 -0.76 0.65 | -0.02 0.04 0.15 | 0.00 0.12 | -1.45 -1.43", "O2 | -1.48 0.87 -0.90 | -0.23 0.08 0.19 | 0.00 0.11 | -1.42 -1.42", "O3 | -0.75 1.32 1.18 | -0.04 0.05 0.14 | 0.00 0.11 | -1.42 -1.48", "Si1 | 1.94 0.54 -1.75 | 0.13 -0.09 0.02 | 0.00 0.00 | 3.23 3.18", "Si2 | 0.34 2.38 1.80 | -0.01 0.03 0.01 | 0.00 0.02 | 3.35 3.36", "O4 | 3.41 0.78 -1.12 | 0.23 -0.03 -0.15 | 0.00 0.00 | -1.67 -1.69", "O5 | 1.32 1.91 -2.31 | 0.17 -0.03 0.00 | 0.00 0.00 | -1.67 -1.68"]}, "curves_in_HSE06": {"columns": "x | Q in u½Å | the cell's energy in eV above its own minimum, of C_Si–S_O(0) | of C_Si–S_O(-1). Brackets mark a point that the curve leaves out, as one charge's electrons are changing their state there or before it, and a dash one that wasn't obtained.", "points": ["-0.34 | -1.79 | 2.661 | –", "-0.27 | -1.41 | 1.447 | –", "-0.19 | -1.00 | 0.634 | –", "-0.12 | -0.65 | 0.242 | (1.479)", "0.00 | 0.00 | 0.000 | (1.175)", "0.12 | 0.66 | 0.160 | 1.006", "0.25 | 1.32 | 0.512 | 0.915", "0.38 | 1.98 | 0.922 | 0.885", "0.50 | 2.64 | 1.328 | 0.817", "0.62 | 3.30 | 1.731 | 0.641", "0.75 | 3.96 | 2.171 | 0.368", "0.88 | 4.62 | 2.641 | 0.110", "1.00 | 5.28 | 3.174 | 0.000", "1.15 | 6.05 | 4.031 | 0.183", "1.26 | 6.66 | 4.914 | 0.608", "1.39 | 7.36 | 6.127 | 1.392", "1.54 | 8.13 | 7.680 | 2.571"]}, "host_crystal": {"primitive_cell_Å": ["4.9192 0.0000 0.0000", "-2.4596 4.2602 0.0000", "0.0000 0.0000 5.4160"], "supercell_matrix": [[-2, 1, 0], [-2, -3, 0], [2, 1, 2]], "nearest_image_Å": 13, "means_over_directions_in_r²SCAN": {"optical_permittivity": 2.4, "static_permittivity": 4.5, "mean_longitudinal_optical_phonon_meV": 124}, "masses_of_one_band_and_valley_in_HSE06": {"electron": {"density_of_states": 0.49, "harmonic_mean": 0.49}, "hole": {"density_of_states": 4.2, "harmonic_mean": 3.0}}}, "notes_on_the_results": {"notes_with_values_in_HSE06_unless_they_name_another_method": ["This C_Si–S_O(0) lies 0.02 eV above the lowest that was found at that charge. The level between the two charges' lowest states is at 7.24 eV from the valence band's edge.", "At the other charge's structure C_Si–S_O(0) has a lower electronic state than the one whose values are given: by 0.08 eV in HSE06 (net spin 0 μB), 0.18 eV in DD-r²SCAN (net spin 0 μB), 0.10 eV in HISS (net spin 0 μB) and 0.11 eV in r²SCAN (net spin 0 μB).", "In C_Si–S_O(-1), C has left its site.", "The search for starts, in HSE06 or r²SCAN, met a state a little under its own lowest C_Si–S_O(-1), at this charge or another, in which the host had rearranged further or another defect had formed. That state wasn't taken as a start.", "In HSE06, DD-r²SCAN, HISS and r²SCAN an atom moves by over 0.6 Å, so one straight vibration describes the change only roughly.", "A level that involves a strongly relaxed state can depend on the cell. "]}, "run_times": ["HSE06 relaxation and search for lower electronic states in our DFT code, 3 runs (144 atoms): 17 to 28 s each on one H100.", "HSE06 in our DFT code: both charges' relaxations, the points of both curves, and the searches for lower electronic states (144 atoms): 161 s on one H100.", "HSE06 relaxation of the perfect supercell, and band edges in the primitive cell, in our DFT code (144 atoms): 15 s on one H200.", "HSE06 electron–phonon couplings with the band edges in our DFT code (144 atoms): 83 s on one H100.", "DD-r²SCAN in our DFT code: both charges' relaxations, the points of both curves, and the searches for lower electronic states (144 atoms): 225 s on one H100.", "DD-r²SCAN relaxation of the perfect supercell, and band edges in the primitive cell, in our DFT code (144 atoms): 14 s on one H200.", "HISS in our DFT code: both charges' relaxations, the points of both curves, and the searches for lower electronic states (144 atoms): 238 s on one H100.", "HISS relaxation of the perfect supercell, and band edges in the primitive cell, in our DFT code (144 atoms): 24 s on one H200.", "r²SCAN in our DFT code: both charges' relaxations, the points of both curves, and the searches for lower electronic states (144 atoms): 722 s on 32 vCPUs (AMD EPYC 9755).", "r²SCAN relaxation of the perfect supercell, and band edges in the primitive cell, in our DFT code (144 atoms): 10 s on 32 vCPUs (AMD EPYC)."]}